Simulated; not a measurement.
{"material": "amorphous Al₅₃Y₂₄Hf₂₃ oxide", "nominal_atomic_percent": {"Al": 20.27, "Hf": 8.8, "O": 61.76, "Y": 9.18}, "how_its_cells_were_made": "The learned potential PET-MAD-S 1.6 cooled 6 melts of about 102 atoms (starting temperature 4000 to 4400 K) at 89 to 97 K/ps, with its pressure corrected to DFT's, to 45% of their starting temperature, and then to 300 K in a few ps. VASP, in r²SCAN+rVV10 without spin, then relaxed each glass's atoms and volume at 0 K. Springs kept the hot anions from pairing. So fast a quench leaves more disorder than a real glass has, and the composition may really crystallise or unmix.", "cell": "Number 5 of 6. One cell's values scatter about the glass's.", "atoms_in_the_cell": {"Al": 20, "Hf": 9, "O": 63, "Y": 10}, "structure": {"method": "A learned potential's quench, last relaxed in r²SCAN+rVV10 by our DFT code.", "cubic_cell_side_angstrom": 10.715, "positions_angstrom": {"Al": [[6.23, 6.79, 9.1], [9.78, 2.93, 9.12], [1.63, 8.27, 9.61], [7.6, 5.04, 3.44], [1.74, 3.4, 7.12], [6.0, 6.98, 1.49], [1.81, 9.54, 3.67], [1.58, 4.85, 3.93], [3.94, 0.92, 3.05], [8.73, 7.42, 0.01], [8.36, 2.15, 6.68], [4.73, 1.52, 0.31], [1.54, 1.86, 4.53], [3.35, 5.95, 7.78], [7.85, 0.98, 0.33], [10.08, 5.04, 5.46], [6.52, 0.5, 4.47], [5.81, 3.21, 2.67], [4.61, 9.03, 2.51], [8.97, 7.45, 7.63]], "Hf": [[4.99, 9.67, 9.87], [7.31, 4.77, 7.07], [7.29, 7.7, 4.3], [10.18, 10.25, 1.24], [1.41, 3.26, 1.18], [4.74, 6.12, 4.83], [7.86, 4.43, 10.68], [2.21, 0.47, 10.42], [2.68, 6.39, 1.57]], "O": [[8.75, 0.86, 1.92], [5.82, 4.71, 3.62], [9.2, 8.45, 1.31], [4.34, 2.51, 3.61], [2.47, 2.02, 6.12], [7.5, 5.83, 5.15], [8.91, 10.54, 10.3], [2.46, 0.47, 3.84], [1.43, 0.85, 8.63], [3.8, 0.4, 1.38], [3.16, 5.63, 3.58], [0.67, 9.71, 10.42], [4.52, 6.47, 8.93], [7.58, 6.61, 2.54], [4.14, 0.84, 9.48], [1.02, 4.14, 5.62], [7.34, 9.66, 4.62], [8.2, 1.07, 5.34], [6.76, 2.78, 7.12], [6.46, 8.64, 9.01], [6.38, 4.79, 9.27], [1.84, 6.65, 8.49], [0.22, 9.5, 2.97], [4.37, 9.54, 7.81], [7.59, 3.91, 2.01], [3.22, 4.15, 7.82], [7.06, 6.74, 0.01], [0.88, 1.17, 1.15], [1.2, 8.99, 7.96], [6.2, 0.48, 0.14], [9.38, 1.59, 7.98], [6.79, 1.99, 3.54], [9.64, 7.64, 9.24], [8.95, 9.11, 6.99], [1.32, 7.27, 0.37], [10.55, 3.46, 0.03], [5.45, 0.63, 5.9], [9.25, 7.89, 4.35], [3.2, 6.53, 6.14], [7.39, 6.71, 7.75], [8.9, 4.52, 8.87], [10.63, 1.28, 4.59], [3.05, 9.23, 10.14], [1.56, 3.11, 3.28], [9.37, 5.83, 0.53], [1.06, 5.26, 2.2], [5.34, 8.6, 0.96], [5.4, 3.04, 0.91], [5.36, 4.85, 6.31], [1.43, 9.34, 5.38], [4.61, 5.93, 1.04], [8.91, 3.76, 6.14], [0.57, 6.24, 4.5], [5.39, 7.52, 3.2], [8.22, 2.51, 10.27], [9.36, 4.66, 3.77], [2.32, 4.9, 0.15], [9.98, 6.28, 6.8], [2.97, 2.47, 0.16], [0.55, 3.62, 8.33], [5.16, 10.42, 3.43], [5.73, 7.73, 5.68], [2.91, 8.51, 2.72]], "Y": [[6.25, 9.41, 6.87], [9.62, 9.97, 4.93], [4.8, 2.7, 5.98], [4.28, 4.36, 10.1], [0.31, 5.49, 9.67], [10.08, 6.79, 2.61], [8.98, 2.37, 3.51], [1.19, 7.39, 6.34], [10.16, 10.28, 8.58], [2.63, 10.52, 7.11]]}}, "density": {"method": "The volume that VASP's r²SCAN+rVV10 gave after the learned potential's quench.", "known_error": "It was 4% from the measured density (root mean square) in 45 oxide glasses and dense films.", "g_per_cm3": 5.46}, "thermal_conductivity": {"method": "Calculated by the harmonic theory of Allen and Feldman, in r²SCAN+rVV10 without spin, by our plane-wave PAW DFT code. That relaxed the cell's atoms again at its volume, to 0.003 eV/Å, and found its force constants by perturbation theory, at 500 eV and Γ. They were interpolated to 4×4×4 wavevectors, with the long-ranged forces of the Born charges. A mode's diffusivity sums its couplings to the others by the heat flux, and we gave that sum's delta function a Gaussian's standard deviation of 1.3 meV, which is four spacings of the lower half of the modes. The modes have Bose–Einstein statistics, and the structure is frozen at every temperature. Anharmonicity, the long free paths of sound waves, any electrons' heat and a film's interfaces are left out.", "known_error": "It usually reads low, and it failed its check on films. For about 55 bulk oxide glasses at room temperature, it gave a median 0.8 of the measured value, and 0.65 to 1.1 for eight in ten. About a quarter of those were measured as diffusivities, which we multiplied by our own heat capacities. For 19 oxide and nitride films the median was 0.8 too, but that range was 0.5 to 1.6, and it predicted the changes between one laboratory's films no better than assuming none. In–Zn and In–Ga–Zn oxides read 0.45 to 0.75, and no oxide of Hf or Zr could be checked. Other temperatures are nearly unchecked, and the cold values can be much lower still, as Si₃N₄'s was at 100 K.", "at_300_k_w_per_m_k": 0.906, "along_x_y_and_z_at_300_k_w_per_m_k": [0.914, 0.956, 0.849], "by_temperature_w_per_m_k": {"100 K": 0.387, "150 K": 0.574, "200 K": 0.72, "250 K": 0.828, "300 K": 0.906, "400 K": 1.01, "500 K": 1.06, "600 K": 1.1}}, "dielectric_response": {"method": "Perturbation theory in r²SCAN+rVV10 by our DFT code, on a shifted 2×2×2 mesh, with the ions' part from the harmonic modes at Γ. One soft mode can dominate that part in a cell.", "known_error": "These weren't themselves checked against measurements. In 356 oxide cells both constants were a median 2% above those of a method in VASP, whose static constant erred by about 25% against measured oxides. That one was 1.6 to 1.8 times too high for five of nine films with much La or Zr, and only 0.4 to 0.6 of the four highest measured constants, those of Nb₂O₅, SrTa₂O₆, LaLuO₃ and a bismuth borate.", "electronic_dielectric_constant": 3.51, "static_dielectric_constant": 12.8, "mean_born_charges_e": {"Al": 2.81, "Hf": 4.55, "O": -2.13, "Y": 3.7}}, "run_times": ["r²SCAN+rVV10 relaxation, perturbation theory with a field and Allen–Feldman sums in our DFT code (102 atoms): 509 s on 16 vCPUs (AMD EPYC)."]}